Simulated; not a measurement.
{"formula": "Sr4AgN", "space_group": "P2_1/c", "property": "Bader charges", "method": {"name": "r²SCAN, with Bader's analysis of the density", "program": "our DFT code", "known_error": "In our tests on over 100 crystals, our DFT code's and VASP's mean charges of an element differed by 0.01 e in the median, and by about 0.3 e at most, in perchlorates, where our DFT code's match a calculation with all the electrons."}, "notes": ["Sites are numbered by element in the order of the structure's list, and are given only where an element's atoms differ by 0.05 e or more.", "A Bader charge is not an oxidation state: in a salt it's usually smaller, and in an alloy it also counts how the atoms share the space.", "Our own script averages the atoms' charges, and gives any maximum of the density on a bond between two like atoms of a non-metal or metalloid to those atoms.", "Electrons between the atoms, as in an electride, count as an atom's unless the density has a maximum there."], "caution": "The crystal's structure or ground state is in some doubt; see the notes after the results.", "values": {"mean_charges_e": {"Sr": 1.07, "Ag": -2.19, "N": -2.1}, "charges_of_unlike_sites_e": {"Sr1": 0.81, "Sr2": 1.16, "Sr3": 1.17, "Sr4": 1.16}, "mean_basin_volumes_Å3": {"Sr": 31.0, "Ag": 66.4, "N": 26.9}}, "structure": {"cell": {"a": 7.401, "b": 11.865, "c": 10.635, "beta": 111.46}, "sites": [["Sr", "4e", 0.093, 0.2263, 0.1463], ["Sr", "4e", 0.2421, 0.069, 0.4531], ["Sr", "4e", 0.2466, 0.0756, 0.9164], ["Sr", "4e", 0.2779, 0.7527, 0.1974], ["Ag", "4e", 0.4581, 0.4875, 0.7391], ["N", "4e", 0.0755, 0.2474, 0.3913]], "relaxed_in": "r²SCAN", "starting_structure": "a calculated one from the Alexandria database"}, "ground_state": {"method": "r²SCAN", "program": "our DFT code", "energy_above_hull_meV_per_atom": 106, "magnetic_order": "none"}, "notes_on_the_results": {"notes": ["The remaining notes are on the crystal's structure and ground state.", "The crystal's relaxation moved far from the starting structure."]}, "run_times": {"this_property": ["Our DFT code, r²SCAN single point with Bader charges (24 atoms, 120 k-points): 49 s on 16 vCPUs (Intel Xeon)."]}}